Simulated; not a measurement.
{"material": "amorphous MgAl₂O₄", "defect": "Ge in place of Al", "method": "These results are calculated by density functional theory, in the hybrid HSE06 unless a key names another functional. The film is modelled by 6 periodic cells, with no surface, which were chosen from 8 for a low energy and a wide gap. First the learned potential PET-MAD-S 1.6 quenched them from the melt at about 60 K/ps, with springs to keep hot anions from pairing. r²SCAN then aged each by keeping whichever of over 100 local disturbances lowered it, and r²SCAN+rVV10 relaxed it to zero stress. Plain r²SCAN then relaxed its atoms once more. Each site is a random Al atom of a cell. The film only relaxes about the defect, and isn't melted or annealed with it, so an impurity that was there during growth may be bonded otherwise. Our plane-wave PAW DFT code relaxed each charge at fixed volume and spin, first in r²SCAN (500 eV) from distorted starts and from the neighbouring charges' structures, and then in HSE06 (450 eV) from the best of those, at the k-point (¼, ¼, ¼), with Γ too for the band edges. Spin–orbit coupling and zero-point motion are left out. Charged cells have Kumagai and Oba's correction, and vertical levels that of Gake et al., both in our own code, with the film's dielectric constants from perturbation theory in r²SCAN, at Γ in one to three of its cells.", "known_error": "In our tests, mostly on vacancies, H and main-group guests in oxides and nitrides, a site's thermodynamic level in HSE06 moved by 0.05 eV in VASP at the same structures (root mean square), by 0.2 in a cell four times as large, and by 0.2 with 60% more starts, which moved a mean of six sites by 0.1. Most hardly moved, and a few by 1 eV or more. Those starts moved HSE06's vertical levels by 0.4 eV, and formation energies in both HSE06 and r²SCAN by 0.2, apart from two sites in Si₃N₄. Where we compared them, HSE06's gaps of such cells lay from about 1.5 eV under measured ones (SiO₂ and AlN) to about 1 over (Nb₂O₅), so whether a level near an edge is in a real film's gap isn't settled.", "check_against_measurements": "In HSE06, eleven vertical levels in amorphous oxides were 0.9 eV from measured absorption, photoemission and detrapping energies (root mean square), which misses our bar of 0.6, though an absorption also has the attraction that these leave out. The error in a change was 1.2 eV, against 2.1 for predicting none. HSE06's thermodynamic levels in two silicate glasses failed against redox potentials in melts: under 80% of pairs were in order, and changes were worse than predicting none. A melt compensates each charge and these cells don't, and the errors follow the defect's charge, by about 1 eV for each unit.", "definitions": "A level is the Fermi level at which two relaxed charges are equal in energy, whatever barrier lies between them. A vertical level keeps the atoms of its first charge, and has no attraction between electron and hole. Each method's edges are its own highest filled and lowest empty levels of the same cell with nothing added. They can be tail states, and they and the film's own traps can lie on the miscoordinated atoms that a fast quench leaves. U is the level at which a charge gains an electron less that at which it loses one. It is given only at sites where every carrier is on or beside the defect, and the spin on the Ge changes in both steps with no bond between anions made or broken, so its mean needn't be the difference of the mean levels. A carrier counts as spread if under about half of it lies in a sphere of 15 atoms' volume. So small a cell can't hold a shallow, hydrogen-like state. A state with no unpaired electron is spin-restricted. Each method has its own state of each charge, which is the lowest that it found, except that one with a spread carrier has to be 0.7 eV lower to count, and one with a carrier trapped elsewhere 0.5 eV. Charges that weren't tried can be lower, as the film itself can trap further carriers. A bond is any contact within 0.45 Å of the covalent radii's sum that no third atom bridges at over 80°. Formation energies have the Fermi level at the method's own valence edge, and exchange atoms with Ge and fcc Al. They leave out what the glass itself gained, where undoing the defect shows a gain. If the Ge held all the change, its formal valence would be the charge plus 3. An atom's spin or share is that in its Voronoi cell.", "charges_tried": ["+1", "0", "−1"], "site": "2 of 6", "place_angstrom": [1.57, 4.06, 5.1], "bonds_of_the_Al_that_was_there_in_r2scan": "O at 1.78, O at 1.87, O at 1.92, O at 1.95, O at 2.01 Å", "the_host_cells_atoms_by_number_of_bonds_in_r2scan": {"Al": {"4": 19, "5": 10, "6": 1}, "Mg": {"4": 4, "5": 9, "6": 2}, "O": {"3": 37, "4": 21, "5": 2}}, "structure_before_relaxing_made_from_the_r2scan_host": {"lattice_angstrom": [[10.56, -0.087, -0.079], [-0.087, 10.398, -0.064], [-0.079, -0.064, 10.537]], "positions_angstrom": {"Al1": [5.94, 4.64, 3.95], "Al2": [5.95, 8.76, 10.22], "Al3": [5.32, 10.09, 2.38], "Al4": [8.89, 0.0, 6.68], "Al5": [9.71, 3.0, 6.85], "Al6": [7.87, 10.24, 4.1], "Al7": [3.29, 1.62, 6.0], "Al8": [7.21, 6.09, 9.44], "Al9": [3.18, 3.06, 10.16], "Al10": [3.85, 9.22, 8.39], "Al11": [7.29, 5.31, 6.71], "Al12": [7.19, 7.39, 4.43], "Al13": [5.62, 9.8, 5.71], "Al14": [7.66, 0.69, 9.35], "Al15": [1.58, 4.3, 8.34], "Al16": [3.23, 5.03, 2.87], "Al17": [1.91, 7.24, 1.39], "Al18": [8.94, 4.17, 0.92], "Al19": [9.5, 0.74, 1.58], "Al20": [7.02, 2.3, 2.41], "Al21": [2.99, 9.63, 4.07], "Al22": [2.11, 7.1, 7.51], "Al23": [0.29, 9.25, 0.01], "Al24": [0.28, 5.65, 2.69], "Al25": [8.62, 8.23, 8.34], "Al26": [1.85, 6.88, 4.58], "Al27": [1.07, 2.92, 1.7], "Al28": [1.96, 0.83, 8.61], "Al29": [5.17, 1.2, 8.77], "Mg30": [10.23, 6.02, 9.62], "Mg31": [6.69, 2.31, 6.57], "Mg32": [3.83, 2.1, 2.9], "Mg33": [4.25, 4.38, 7.03], "Mg34": [10.3, 2.08, 9.4], "Mg35": [4.41, 6.1, 9.24], "Mg36": [8.94, 4.28, 4.41], "Mg37": [4.57, 6.79, 5.51], "Mg38": [6.35, 3.65, 9.91], "Mg39": [0.56, 1.37, 4.51], "Mg40": [9.75, 6.82, 6.17], "Mg41": [5.39, 6.77, 1.65], "Mg42": [0.98, 9.42, 6.35], "Mg43": [2.75, 0.15, 0.73], "Mg44": [10.33, 8.89, 3.32], "O45": [0.87, 0.31, 9.89], "O46": [1.13, 6.06, 8.43], "O47": [6.85, 2.01, 8.51], "O48": [5.71, 8.7, 1.39], "O49": [0.41, 5.51, 4.59], "O50": [5.92, 5.77, 0.06], "O51": [4.77, 2.57, 9.85], "O52": [8.52, 5.19, 10.15], "O53": [1.61, 4.31, 2.65], "O54": [6.11, 6.34, 3.42], "O55": [0.61, 6.15, 0.96], "O56": [1.29, 9.89, 4.38], "O57": [5.68, 4.97, 5.69], "O58": [5.03, 10.1, 7.43], "O59": [9.62, 1.39, 7.53], "O60": [6.12, 9.73, 3.87], "O61": [10.45, 3.32, 0.46], "O62": [2.68, 2.33, 1.16], "O63": [8.12, 0.9, 2.69], "O64": [4.63, 2.36, 6.94], "O65": [4.52, 8.06, 9.48], "O66": [2.53, 2.45, 4.56], "O67": [10.39, 3.8, 8.21], "O68": [9.96, 8.0, 9.45], "O69": [9.0, 1.08, -0.07], "O70": [9.61, 8.75, 6.77], "O71": [0.25, 1.66, 2.55], "O72": [1.13, 7.42, 6.07], "O73": [-0.03, 3.13, 5.34], "O74": [9.53, 0.26, 4.97], "O75": [7.96, 9.85, 8.13], "O76": [8.36, 6.48, 7.75], "O77": [3.07, 4.66, 9.46], "O78": [8.13, 3.71, 6.42], "O79": [8.14, 6.05, 5.21], "O80": [3.52, 0.34, 9.36], "O81": [7.22, 0.48, 5.85], "O82": [3.3, 7.98, 4.54], "O83": [6.11, 8.03, 5.73], "O84": [5.53, 1.43, 2.25], "O85": [2.94, 5.44, 4.57], "O86": [2.28, 4.03, 6.73], "O87": [1.94, 0.85, 6.87], "O88": [2.26, 8.82, 7.86], "O89": [4.11, 0.25, 5.17], "O90": [1.86, 2.53, 9.07], "O91": [3.5, 10.23, 2.47], "O92": [10.05, 9.51, 1.48], "O93": [7.49, 3.19, 0.99], "O94": [1.05, 7.36, 3.04], "O95": [9.29, 4.79, 2.52], "O96": [6.24, 5.06, 8.22], "O97": [1.91, 8.72, 0.55], "O98": [3.41, 6.4, 1.8], "O99": [7.15, 3.38, 3.81], "O100": [6.13, 0.09, 10.0], "O101": [7.28, 7.84, 9.6], "O102": [3.73, 6.42, 7.29], "O103": [4.6, 3.99, 2.98], "O104": [8.44, 8.5, 3.86], "Ge105": [1.57, 4.06, 5.1]}}, "gap_in_hse06_ev": 5.35, "gap_in_r2scan_ev": 4.29, "levels": [{"charges": "+1/0", "above_valence_edge_in_hse06_ev": 4.02, "below_conduction_edge_in_hse06_ev": 1.33, "above_valence_edge_in_r2scan_ev": 3.07}, {"charges": "0/−1", "above_valence_edge_in_hse06_ev": 2.9, "below_conduction_edge_in_hse06_ev": 2.45, "above_valence_edge_in_r2scan_ev": 2.11}, {"charges": "+1/−1", "above_valence_edge_in_hse06_ev": 3.46, "below_conduction_edge_in_hse06_ev": 1.89, "above_valence_edge_in_r2scan_ev": 2.59}], "vertical_levels": [{"from_charge": "0", "to_charge": "+1", "above_valence_edge_in_hse06_ev": 0.98, "below_conduction_edge_in_hse06_ev": 4.36}, {"from_charge": "0", "to_charge": "−1", "above_valence_edge_in_hse06_ev": 4.63, "below_conduction_edge_in_hse06_ev": 0.72}, {"from_charge": "−1", "to_charge": "0", "above_valence_edge_in_hse06_ev": 1.31, "below_conduction_edge_in_hse06_ev": 4.03}], "u_by_charge_in_hse06_ev": {"0": -1.13}, "states_in_hse06": [{"charge": "+1", "unpaired_electrons": 0, "lowest_of_the_charges_tried_at_fermi_levels": "below 3.46 eV", "formation_energy_in_r2scan_ev": 2.21, "correction_included_in_hse06_ev": 0.32, "bonds_of_the_added_Ge": "O at 1.76, O at 1.84, O at 1.86, O at 1.89, O at 2.01 Å", "unpaired_electrons_tried_in_either_method": [0], "starts": {"HSE06": 1, "r²SCAN": 8}, "largest_force_ev_per_angstrom": 0.012}, {"charge": "0", "unpaired_electrons": 1, "carriers": "on or beside the defect", "formation_energy_in_r2scan_ev": 5.28, "bonds_of_the_added_Ge": "O at 1.76, O at 1.87, O at 1.90, O at 2.29 Å", "atoms_with_most_spin": [{"atom": "Ge105", "spin": 0.45}, {"atom": "O85", "spin": 0.15, "from_the_added_atom_angstrom": 2.3, "bonds": "Al at 1.76, Al at 1.79, Mg at 2.25, Ge at 2.29 Å"}, {"atom": "O73", "spin": 0.14, "from_the_added_atom_angstrom": 1.9, "bonds": "Al at 1.82, Ge at 1.90, Mg at 2.18, Mg at 2.22 Å"}], "other_minima": [{"uncorrected_energy_over_this_in_hse06_ev": 0.24, "unpaired_electrons": 1}], "unpaired_electrons_tried_in_either_method": [1], "starts": {"HSE06": 2, "r²SCAN": 10}, "largest_force_ev_per_angstrom": 0.009, "relaxed_positions_of_atoms_that_moved_over_0.15_angstrom": {"Al17": [2.14, 7.45, 1.38], "Al21": [2.86, 9.55, 3.97], "Al24": [0.19, 5.69, 2.57], "Al26": [1.91, 7.17, 4.57], "Mg30": [10.28, 6.14, 9.74], "Mg33": [4.4, 4.37, 7.25], "Mg35": [4.32, 6.14, 9.38], "Mg36": [8.72, 4.23, 4.4], "Mg37": [4.51, 6.81, 5.69], "Mg40": [9.66, 7.18, 5.6], "Mg44": [10.47, 8.67, 3.18], "O46": [1.26, 6.03, 8.7], "O49": [0.16, 6.76, 3.94], "O53": [1.54, 4.44, 2.6], "O55": [0.62, 6.56, 1.14], "O56": [1.18, 9.94, 4.48], "O60": [6.16, 9.58, 3.84], "O72": [1.08, 7.21, 6.15], "O73": [-0.07, 3.29, 5.36], "O74": [9.4, 0.49, 5.03], "O82": [3.3, 8.24, 5.09], "O85": [2.97, 5.73, 4.45], "O86": [2.39, 3.99, 6.87], "O89": [4.13, 0.33, 5.0], "O94": [2.0, 8.11, 3.0], "O97": [2.01, 8.79, 0.34], "O98": [3.5, 6.32, 1.58], "O104": [8.51, 8.5, 4.01], "Ge105": [1.68, 4.0, 5.25]}}, {"charge": "−1", "unpaired_electrons": 0, "carriers": "on or beside the defect", "lowest_of_the_charges_tried_at_fermi_levels": "above 3.46 eV", "formation_energy_in_r2scan_ev": 7.39, "correction_included_in_hse06_ev": 0.05, "bonds_of_the_added_Ge": "O at 1.86, O at 1.97, O at 1.99 Å", "unpaired_electrons_tried_in_either_method": [0, 2], "starts": {"HSE06": 1, "r²SCAN": 18}, "largest_force_ev_per_angstrom": 0.038, "relaxed_positions_of_atoms_that_moved_over_0.15_angstrom": {"Al13": [5.45, 9.77, 5.62], "Al16": [3.24, 5.16, 2.81], "Al17": [2.2, 7.49, 1.4], "Al26": [2.0, 7.25, 4.54], "Mg30": [10.33, 6.13, 9.77], "Mg33": [4.37, 4.36, 7.21], "Mg36": [8.76, 4.17, 4.42], "Mg37": [4.51, 6.85, 5.65], "Mg40": [9.74, 7.15, 5.59], "Mg44": [10.47, 8.74, 3.21], "O46": [1.22, 5.96, 8.61], "O49": [0.21, 6.88, 3.9], "O53": [1.6, 4.51, 2.54], "O55": [0.66, 6.61, 1.14], "O56": [1.18, 9.97, 4.48], "O59": [9.47, 1.39, 7.59], "O66": [2.39, 2.46, 4.62], "O72": [1.15, 7.26, 6.11], "O73": [-0.21, 3.16, 5.37], "O74": [9.38, 0.41, 5.0], "O76": [8.21, 6.5, 7.77], "O82": [3.35, 8.41, 5.17], "O85": [3.21, 5.97, 4.34], "O86": [2.42, 3.78, 6.86], "O89": [4.1, 0.5, 5.0], "O94": [2.1, 8.19, 3.0], "O97": [2.04, 8.82, 0.34], "O98": [3.54, 6.35, 1.53], "Ge105": [1.53, 4.11, 5.26]}}]}